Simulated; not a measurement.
{"formula": "ScPt", "space_group": "Pm-3m", "property": "surface energy and work function", "of": {"face": "(1 1 1)", "termination": "half a plane of Sc, with Pt at 0.95 Å beneath it as cut"}, "method": {"name": "r²SCAN on a slab", "program": "dft", "known_error": "In our r²SCAN tests, work functions were 0.2 eV too low on average and up to 0.7 (37 faces of 16 crystals), and five elements' mean surface energies within 21% of measurement; compounds' are untested."}, "notes": ["The surface stress is rough: in our test on one face of a metal, it went from 0.8 to 1.9 N/m with the mesh and the thickness.", "The cut leaves half of one plane on each side, and a face that ends in a whole plane can have very different values.", "The cut breaks 32.1 Sc–Pt (2.84 Å), 16.1 Pt–Pt (3.28 Å) and 16.1 Sc–Sc (3.28 Å) bonds per nm², for the two new faces together.", "The slab is bare and stoichiometric. A learned potential (PET-OMat) chose its cut and starting positions, from which r²SCAN relaxed it. A reconstruction may have been missed, and no other thickness was tried.", "The values leave out spin–orbit coupling.", "The remaining notes are on the crystal's structure and ground state.", "A real form can lie above another if it is made at high pressure or temperature. DFT can also misrank two forms, as r²SCAN puts rutile above anatase, and hcp Co above bcc."], "caution": "The crystal's structure or ground state is in some doubt; see the notes after the results.", "values": {"surface_energy_J_per_m2": 1.49, "work_function_eV": 3.18, "tensile_surface_stress_averaged_over_directions_N_per_m": 1.6, "outer_atoms_move_out_from_slab_middle_A": {"Sc": -0.18}}, "structure": {"cell": {"a": 3.285}, "sites": [["Sc", "1a", 0, 0, 0], ["Pt", "1b", 0.5, 0.5, 0.5]], "relaxed_in": "r²SCAN", "starting_structure": "a measured one from the Crystallography Open Database", "slab": {"atoms": 32, "thickness_A": 15.2, "surface_cell": {"a": 4.65, "b": 8.05, "gamma": 90.0}}}, "ground_state": {"method": "r²SCAN", "program": "dft", "energy_above_hull_meV_per_atom": 15, "magnetic_order": "none"}, "notes_on_the_results": {"notes": ["Another cut of this face gives 1.5 J/m², as the mean of its two sides.", "Another cut of this face gives 1.46 J/m².", "The remaining notes are on the crystal's structure and ground state.", "The crystal lies 15 meV per atom above another structure of this formula, one from OQMD in space group Cmcm."]}, "run_times": {"this_property": ["The learned potential PET-OMat, first guess at the structure, which DFT may not use (2 atoms): 11 s on 4 vCPUs (AMD EPYC).", "The learned potential PET-OMat, screening and relaxations of candidate slabs, 3 runs (at most 112 atoms): from 20 s (1 face) to 50 s (7 faces) on 16 vCPUs (AMD EPYC), summing to 95 s.", "r²SCAN relaxation in a fixed cell, 6 runs (cell with vacuum): from 13 s (10 atoms, 121 k-points, 4 steps) to 50 s (32 atoms, 40 k-points, 5 steps) on 16 vCPUs (AMD EPYC), summing to 2.7 min.", "r²SCAN single point, 4 runs (cell with vacuum): from 21 s (14 atoms, 204 k-points) to 49 s (32 atoms, 84 k-points) on 16 vCPUs (AMD EPYC), summing to 2.2 min.", "r²SCAN single point, 7 runs: from 11 s (2 atoms, 5,780 k-points) to 52 s (4 atoms, 2,940 k-points) on 4 vCPUs (AMD EPYC), summing to 3.4 min.", "Together these used 2.0 vCPU-hours.", "These runs were for 6 cuts of its faces together."]}}